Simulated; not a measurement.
{"formula": "La11Mg9Co4", "space_group": "Cmmm", "property": "Bader charges", "method": {"name": "r²SCAN, with Bader's analysis of the density", "program": "our DFT code", "known_error": "In our tests on over 100 crystals, our DFT code's and VASP's mean charges of an element differed by 0.01 e in the median, and by about 0.3 e at most, in perchlorates, where our DFT code's match a calculation with all the electrons."}, "notes": ["Sites are numbered by element in the order of the structure's list, and are given only where an element's atoms differ by 0.05 e or more.", "A Bader charge is not an oxidation state: in a salt it's usually smaller, and in an alloy it also counts how the atoms share the space.", "Our own script averages the atoms' charges, and gives any maximum of the density on a bond between two like atoms of a non-metal or metalloid to those atoms.", "The remaining notes are on the crystal's structure and ground state.", "r²SCAN puts the magnetic metals Cr, Fe and Co too low in energy beside many of their compounds, so one that has been made can seem unstable, most of all where that element is among its competing phases.", "r²SCAN can give a metal moments that are too large, or that the real one lacks, and can choose the wrong order."], "caution": "Some of these results are doubtful; see the notes after them.", "values": {"mean_charges_e": null}, "structure": {"cell": {"a": 15.296, "b": 23.089, "c": 3.857}, "sites": [["La", "2a", 0, 0, 0], ["La", "4g", 0.3045, 0, 0], ["La", "4i", 0, 0.1533, 0], ["La", "4i", 0, 0.3645, 0], ["La", "8p", 0.2401, 0.3369, 0], ["Mg", "2c", 0.5, 0, 0.5], ["Mg", "8q", 0.1071, 0.2527, 0.5], ["Mg", "8q", 0.1464, 0.0714, 0.5], ["Co", "8q", 0.1357, 0.4084, 0.5]], "relaxed_in": "r²SCAN", "starting_structure": "a calculated one from the Alexandria database"}, "ground_state": {"method": "r²SCAN", "program": "our DFT code", "energy_above_hull_meV_per_atom": 59, "magnetic_order": "ferromagnetic", "kind_of_order_is_decided_in_this_method": false}, "notes_on_the_results": {"notes": ["A run for this analysis departs from the ground state's: a moment differs by 0.29 μB. So one of the two isn't converged, or they are in different states. For that reason its figures, which follow, don't count as the crystal's values.", "Bader charges, in e, as each element's mean: La +0.81, Mg −0.18 and Co −1.82.", "Where an element's atoms differ, their charges by site are: La1 +0.46, La2 +1.04, La3 +0.55, La4 +1.06, La5 +0.78, Mg1 +1.07, Mg2 −0.40 and Mg3 −0.27.", "The atoms' regions have mean volumes, in Å³, of: La 29.7, Mg 25.9 and Co 30.5.", "The remaining notes are on the crystal's structure and ground state.", "The magnetic order is undecided, since the lowest states are too close to rank with confidence."]}, "run_times": {"this_property": ["Our DFT code, r²SCAN single point with Bader charges (24 atoms, 160 k-points, spin-polarised): 2.0 min on 16 vCPUs (AMD EPYC)."]}}